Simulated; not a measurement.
{"formula": "La4MnSi3O13", "space_group": "P6_3", "property": "orbital make-up of the electronic states", "method": {"name": "r²SCAN+U (U = 1.7 eV on Mn), with Löwdin's projections of the states", "program": "our DFT code", "known_error": "In our tests on eleven compounds of Cr to Ni, VASP's U, which acts on other orbitals than our DFT code's, gave the d states 1 to 9 points more of the valence edge, in one made the lowest empty state another band's, and moved the d states' centre up by up to 0.4 eV and the anion's p down by up to 0.6 in the five where those were compared, while another choice of orbitals often changes a share by 10 to 60% of itself."}, "notes": ["Our DFT code projects the states on free atoms' orbitals, made orthogonal by Löwdin's method, and our own script averages over energy, so counts and shares are approximate.", "A shell's centre is the mean energy of the middle 80% of its filled states, over all its element's atoms, and its marks are the means around their 10% and 90% points. Its count includes its share of the bonds, so a formally empty shell has one too.", "What a shell has below the lowest energy that is counted, as in the 2s bands of N, O and F, is left out, so its count can be short.", "Energies are from the valence-band top, and states are counted down to −12 eV. A shell may have gaps between its marks, so its centre is a mean and needn't be a level. Weight in a distant band can pull a mark far out, and the centre too.", "The U lowers the filled states of the shell that it acts on and raises the empty ones, so these figures depend on its size.", "The shares of the highest filled and the lowest empty state are means over any states that are degenerate with them. Those within 0.3 eV can differ, since a flatter band nearby can outweigh that state.", "The rest of the states lies in shells that aren't named, such as most elements' outer s, or in no orbital, as between the atoms. At the lowest empty state it is so large that the named shells are a poor description. Most metals' empty p shells aren't projected on, so their neighbours' counts and shares take in part of that weight.", "The d shell of La is wide enough to take in part of the neighbours' states, so its weight in the filled states can be too high.", "The f shell of La is empty in the free atom, so its count is mixed in from other states, and its weight in the filled states depends much on the projection.", "r²SCAN puts the empty f levels of La too low, so their share of the lowest empty states can be too high.", "The remaining notes are on the crystal's structure and ground state.", "In our tests on oxides of divalent Mn or Ni, the gap in r²SCAN with a U was mostly too narrow, by up to 1.8 eV.", "r²SCAN+U can choose the wrong magnetic order, or give one to a crystal that really has none."], "caution": "The crystal's structure or ground state is in some doubt; see the notes after the results.", "structure": {"cell": {"a": 9.596, "c": 7.036}, "sites": [["La", "2b", "1/3", "2/3", 0], ["La", "6c", 0.0159, 0.2444, 0.2539], ["Mn", "2b", "1/3", "2/3", 0.4968], ["Si", "6c", 0.0291, 0.4046, 0.7565], ["O", "2a", 0, 0, 0.3213], ["O", "6c", 0.0541, 0.2971, 0.594], ["O", "6c", 0.1099, 0.3769, 0.9472], ["O", "6c", 0.1318, 0.597, 0.7152], ["O", "6c", 0.163, 0.6661, 0.2797]], "relaxed_in": "r²SCAN+U (U = 1.7 eV on Mn)", "starting_structure": "a guess, made by putting other elements into another crystal's structure, and relaxing or resizing it with learned potentials"}, "values": {"filled_shells": {"La 5d": {"electrons_per_atom": 1.1, "centre_eV": -2.99, "lower_mark_eV": -5.1, "upper_mark_eV": -1.3}, "La 4f": {"electrons_per_atom": 0.2, "centre_eV": -2.01, "lower_mark_eV": -4.5, "upper_mark_eV": -0.9}, "Mn 3d": {"electrons_per_atom": 5.1, "centre_eV": -1.78, "lower_mark_eV": -4.0, "upper_mark_eV": -0.1}, "Si 3p": {"electrons_per_atom": 0.9, "centre_eV": -4.37, "lower_mark_eV": -5.0, "upper_mark_eV": -2.8}, "O 2p": {"electrons_per_atom": 5.0, "centre_eV": -2.67, "lower_mark_eV": -5.1, "upper_mark_eV": -1.1}}, "shares_within_0.3_eV_of_the_valence_band_top_percent": {"Mn 3d": 47, "O 2p": 47, "La 5d": 1, "Si 3p": 1, "La 4f": 1, "the rest": 4}, "shares_within_0.3_eV_of_the_conduction_band_bottom_percent": {"La 4f": 46, "La 5d": 13, "Mn 3d": 5, "O 2p": 3, "Si 3p": 2, "the rest": 31}, "shares_of_the_highest_filled_state_percent": {"O 2p": 49, "Mn 3d": 46, "La 4f": 1, "Si 3p": 1, "La 5d": 1, "the rest": 3}, "shares_of_the_lowest_empty_state_percent": {"La 4f": 28, "La 5d": 10, "Si 3p": 3, "O 2p": 2, "the rest": 57}, "other_spins_edge_below_the_valence_band_top_eV": 0.65, "other_spins_edge_above_the_conduction_band_bottom_eV": 0.11, "top_and_bottom_have_opposite_spins": false}, "ground_state": {"method": "r²SCAN+U", "program": "our DFT code", "energy_above_hull_meV_per_atom": 0, "magnetic_order": "ferromagnetic", "kind_of_order_is_decided_in_this_method": false}, "notes_on_the_results": {"notes": ["The remaining notes are on the crystal's structure and ground state.", "The magnetic order is undecided, since the lowest states are too close to rank with confidence.", "The gap depends on the order: in r²SCAN+U and on the same k-points, another state, with opposed spins and no net moment, has a gap that is 0.08 eV wider."]}, "run_times": {"this_property": ["Our DFT code, r²SCAN+U single point with density of states (42 atoms, 36 k-points, 392-point k-mesh for the density of states, spin-polarised): 4.8 min on 16 vCPUs (AMD EPYC)."]}}